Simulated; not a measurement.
{"formula": "Au2P7", "space_group": "C2/m", "property": "electric field gradients and quadrupole couplings", "method": {"name": "r²SCAN", "program": "dft", "known_error": "These runs use's own PAW data, which differ from the ground state's."}, "notes": ["The gradients are for atoms at rest. Vzz is the tensor's principal value of largest size. A coupling is the size of eQVzz/h, for the isotope's tabulated quadrupole moment Q (Stone, IAEA, INDC(NDS)-0833, 2021). A site's number counts its element's sites in the structure's order.", "Spin–orbit coupling is left out, which can move the gradients at and beside Au. In our tests it moved some heavy elements' by next to nothing, and Bi's in Bi₂Se₃ by over half."], "caution": "Some of these results are doubtful; see the notes after them.", "values": {"sites": {"Au1": {"Vzz_1e21_V_per_m2": -53.4, "asymmetry": 0.33, "Vzz_axis": "towards a neighbouring P", "isotope": "197Au", "quadrupole_coupling_size_MHz": 707, "highest_NQR_line_MHz": 360}, "Au2": {"Vzz_1e21_V_per_m2": -2.32, "asymmetry": 0.91, "Vzz_axis": "towards a neighbouring P", "isotope": "197Au", "quadrupole_coupling_size_MHz": 30.7, "highest_NQR_line_MHz": 17.4}, "Au3": {"Vzz_1e21_V_per_m2": 6.24, "asymmetry": 0.6, "Vzz_axis": "along b", "isotope": "197Au", "quadrupole_coupling_size_MHz": 82.5, "highest_NQR_line_MHz": 43.7}, "Au4": {"Vzz_1e21_V_per_m2": -36.1, "asymmetry": 0.26, "Vzz_axis": "towards a neighbouring P", "isotope": "197Au", "quadrupole_coupling_size_MHz": 477, "highest_NQR_line_MHz": 241}, "P1": {"Vzz_1e21_V_per_m2": -8.25, "asymmetry": 0.91}, "P2": {"Vzz_1e21_V_per_m2": -8.44, "asymmetry": 0.75}, "P3": {"Vzz_1e21_V_per_m2": -7.75, "asymmetry": 0.85}, "P4": {"Vzz_1e21_V_per_m2": -6.28, "asymmetry": 0.65}, "P5": {"Vzz_1e21_V_per_m2": -8.16, "asymmetry": 0.17}, "P6": {"Vzz_1e21_V_per_m2": -6.46, "asymmetry": 0.05}, "P7": {"Vzz_1e21_V_per_m2": -9.19, "asymmetry": 0.33}, "P8": {"Vzz_1e21_V_per_m2": -5.78, "asymmetry": 0.2}, "P9": {"Vzz_1e21_V_per_m2": -7.52, "asymmetry": 0.15}}}, "structure": {"cell": {"a": 13.214, "b": 7.509, "c": 15.033, "beta": 108.65}, "sites": [["Au", "4i", 0.0593, 0, 0.3012], ["Au", "4i", 0.155, 0, 0.9736], ["Au", "4i", 0.2713, 0, 0.5715], ["Au", "4i", 0.4184, 0, 0.2063], ["P", "4i", 0.116, 0, 0.8025], ["P", "4i", 0.2372, 0, 0.3999], ["P", "4i", 0.3518, 0, 0.0393], ["P", "4i", 0.4662, 0, 0.6344], ["P", "8j", 0.0127, 0.2565, 0.5758], ["P", "8j", 0.0901, 0.273, 0.0218], ["P", "8j", 0.1263, 0.3479, 0.1725], ["P", "8j", 0.1892, 0.247, 0.6258], ["P", "8j", 0.2042, 0.2344, 0.7789]], "relaxed_in": "r²SCAN", "starting_structure": "a guess, made by putting other elements into another crystal's structure, and relaxing or resizing it with learned potentials"}, "ground_state": {"method": "r²SCAN", "program": "dft", "energy_above_hull_meV_per_atom": 18, "magnetic_order": "none"}, "notes_on_the_results": {"notes": ["By Löwdin's projections in the DFT code, Au1's d orbitals hold 9.67 electrons, and dxy + dx²−y² − (dxz + dyz)/2 − dz² is +0.20, with z along the axis of Vzz; Au3's d orbitals hold 9.64 electrons, and dxy + dx²−y² − (dxz + dyz)/2 − dz² is 0.00, with z along the axis of Vzz; Au4's d orbitals hold 9.63 electrons, and dxy + dx²−y² − (dxz + dyz)/2 − dz² is +0.13, with z along the axis of Vzz. These counts move charge from anions to cations, so they compare only between sites with like neighbours, and to about 0.03 electron. A positive imbalance makes Vzz more positive, but uneven p orbitals, which aren't counted, often outweigh it.", "The gradient at Au1, Au2, Au3 and Au4 is less sure than the known error says. Those of linear gold(I) were 11 to 38% too small, and those of square-planar gold(III) up to 1.9 mm/s off, most of all where the measured one is near zero.", "Where the asymmetry is near 1, Vzz's sign and axis say little.", "The remaining notes are on the crystal's structure and ground state.", "At its size, the gap in r²SCAN is typically 20 to 40% too narrow, by our tests, and can be under half the real one."]}, "run_times": {"this_property": ["r²SCAN single point with electric field gradients (36 atoms, 64 k-points): 41 s on 4 vCPUs (Intel Xeon).", "r²SCAN single point (36 atoms, 64 k-points): 17 s on 16 vCPUs (AMD EPYC).", "Together these used 7.3 vCPU-minutes."]}}